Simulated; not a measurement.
{"formula": "Zn(NO3)2", "space_group": "R-3", "property": "relaxed structure and formation energy", "method": {"name": "r²SCAN", "program": "dft", "known_error": "On oxides and halides in our tests, it missed measured formation enthalpies by 0.07 eV per atom and volumes by 1% on average. Its competing phases and elements may have used any of our builds. Put on one zero, their energies agreed within 0.13 meV per atom in nine of ten, but about one magnetic run in fifty ended in another state."}, "notes": ["A learned potential took the relaxation's first steps, and DFT finished it. No distortion of lower symmetry was looked for, except any that an order of spins or orbitals brings, so the crystal may be unstable against one.", "The hull is built from a list of measured and predicted phases of these elements, in the same method. Most of those were relaxed by a learned potential and then loosely by DFT, which in a few left the potential's cell as it was.", "A label such as Zn1 counts that element's sites, in the structure's order.", "The formation energy is relative to hcp Zn, N₂ molecules and O₂ molecules.", "The gap in r²SCAN is typically 20 to 30% too narrow, by our tests."], "values": {"formation_energy_eV_per_atom": -0.584, "energy_above_hull_meV_per_atom": 0, "cohesive_energy_eV_per_atom": 3.71, "band_gap_eV": 3.8, "gap_is_direct": false, "least_direct_gap_eV": 3.94, "density_g_per_cm3": 3.1, "volume_Å3_per_atom": 11.27, "magnetic_order": "none", "dimensions_of_bonding": 3, "is_polar": false, "nearest_neighbours_Å": {"N–O": 1.25, "Zn–O": 2.07}, "neighbours": {"Zn1 and Zn2": "6 O at 2.07 to 2.15 Å [ZnO₆ octahedron, angles 78 to 102°]", "N1 and N2": "3 O at 1.25 Å", "O1, O2, O3 and O4": "1 N at 1.25 Å and 1 Zn at 2.07 to 2.15 Å (N–O–Zn 123 to 128°)"}, "lowest_mixture_of_other_formulas": [{"formula": "N2O4", "space_group": "Im-3", "share_of_atoms": 0.667, "formation_energy_eV_per_atom": -0.176, "structure_is_from": "the Materials Project"}, {"formula": "ZnO", "space_group": "P6_3mc", "share_of_atoms": 0.222, "formation_energy_eV_per_atom": -1.636, "structure_is_from": "the Materials Project"}, {"formula": "O2", "space_group": "C2/m", "share_of_atoms": 0.111, "formation_energy_eV_per_atom": -0.028, "structure_is_from": "the Materials Project"}], "energy_above_that_mixture_meV_per_atom": -100}, "measured": ["Measured on Zn(NO3)2 (Pa-3): formation enthalpy -115.12 kcal/mol, or -0.55468 eV/atom (298 K).", "Measured on Zn(NO3)2 (Pa-3): formation enthalpy -483.7 kJ/mol (298 K).", "Measured on Zn(NO3)2 (Pa-3): formation enthalpy -0.55468 eV/atom (298 K)."], "structure": {"cell": {"a": 10.478, "c": 12.803}, "sites": [["Zn", "3a", 0, 0, 0], ["Zn", "9e", 0.5, 0, 0], ["N", "6c", 0, 0, 0.335], ["N", "18f", 0.0447, 0.2748, 0.1171], ["O", "18f", 0.0085, 0.8854, 0.6649], ["O", "18f", 0.014, 0.6373, 0.6198], ["O", "18f", 0.0322, 0.6043, 0.1427], ["O", "18f", 0.0685, 0.1692, 0.1146]], "relaxed_in": "r²SCAN", "before_relaxation": {"source": "a guess, made by putting other elements into another crystal's structure, and relaxing or resizing it with learned potentials", "space_group": "R-3", "cell": {"a": 10.488, "c": 12.762}, "sites": [["Zn", "3a", 0, 0, 0], ["Zn", "9e", 0.5, 0, 0], ["N", "6c", 0, 0, 0.3338], ["N", "18f", 0.0439, 0.275, 0.1165], ["O", "18f", 0.0061, 0.8844, 0.6661], ["O", "18f", 0.0124, 0.6363, 0.6201], ["O", "18f", 0.0322, 0.6044, 0.1433], ["O", "18f", 0.0674, 0.1695, 0.1135]]}}, "notes_on_the_results": {"notes": ["Through its 6 O, each Zn shares corners with 6 N. Through its 3 O, each N shares corners with 3 Zn.", "Another structure of this formula, one from the Materials Project in space group Pca2_1, lies 8 meV per atom above the crystal.", "The relaxed crystal is itself among the listed phases, one built by analogy with a form of CoN₂O₆.", "No moments survive from a start with parallel spins.", "The band gap is indirect, from Γ to the zone-boundary point k = (0, 1, 0.5). The least direct gap lies at a point near k = (0.25, 0.12, 0.4). Here k is in the reciprocal axes of the conventional cell."]}, "run_times": {"relaxation_and_ground_state": ["The learned potential PET-MAD, first guess at the structure, which DFT may not use (36 atoms): 14 s on 4 vCPUs (AMD EPYC).", "r²SCAN single point, 2 runs (36 atoms): 9 s (3×3×3 k-mesh, spin-polarised) and 9 s (108 k-points) on 16 vCPUs (AMD EPYC).", "r²SCAN relaxation (36 atoms, 3×3×3 k-mesh, 5 steps): 8 s on 16 vCPUs (AMD EPYC).", "r²SCAN single point with band energies, 3 runs (36 atoms, 3×3×3 k-mesh): from 7 s (bands at 15 k-points) to 10 s (bands at 28 k-points) on 16 vCPUs (AMD EPYC), summing to 27 s.", "Together these used 15 vCPU-minutes."]}}